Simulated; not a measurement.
{"formula": "BaCaZnP2", "space_group": "Cmc2_1", "property": "point defect", "of": {"defect": "K on Ba's site"}, "method": {"name": "r²SCAN+rVV10 supercell at one k-point, searched from several starting structures in PBEsol, corrected for its size, and set against HSE06's band edges", "program": "VASP 6.6.1, with our DFT code for the band edges and the permittivity, and pydefect 0.10.1 for the correction", "known_error": "Twenty-four acceptors' levels were 0.26 eV from measured ones on average, and mostly too deep; formation energies were 0.5 eV off for Schottky and Frenkel pairs, nearly all in halides, and a like calculation of neutral oxygen vacancies was 0.8 eV off."}, "notes": ["Charges from +1 to −1 were calculated, in a supercell of 50 atoms whose images lie 10.9 Å apart. There, at one mean-value k-point, away from Γ, VASP relaxed ten defect structures with PBEsol, and then, with r²SCAN+rVV10, the best at each charge that the defect held. A relaxation stops, often at its first step in the second functional, once it is predicted to gain under 4 meV more in the first or 8 meV in the second, and that gain is counted. One that runs out of steps may have up to 50 meV left. The size correction (after Kumagai and Oba) uses a static permittivity of 15.6 to 18.4 by axis.", "Only the nearest neighbours are listed, so longer bonds may be left out."], "caution": "Some of these results are doubtful; see the notes after them.", "structure": {"cell": {"a": 4.205, "b": 16.826, "c": 6.932}, "sites": [["Ba", "4a", 0, 0.2021, 0], ["Ca", "4a", 0, 0.0251, 0.2988], ["Zn", "4a", 0, 0.4114, 0.1404], ["P", "4a", 0, 0.1563, 0.5543], ["P", "4a", 0, 0.446, 0.5078]], "relaxed_in": "r²SCAN+rVV10", "starting_structure": "a calculated one from the Open Quantum Materials Database"}, "values": {"host_band_gap_eV": 1.19, "stable_charges": [0, -1], "transition_levels": [{"charges": "0/-1", "above_valence_band_eV": 0.03, "below_conduction_band_eV": 1.17, "kind": "shallow acceptor"}], "formation_energy_with_fermi_level_at_valence_band_top_eV": {"0": 0.65, "-1": 0.67}, "formation_energy_with_fermi_level_in_mid_gap_eV": 0.08, "growth_for_these_energies": {"favours_the_defect": "most", "chemical_potentials_from_elements_at_0_K_eV": {"K": -0.56, "Ba": -2.08}, "in_equilibrium_with": ["solid Ca₂ZnP₂ (structure by analogy)", "solid KP from the Materials Project", "solid KZnP from the Materials Project"]}}, "ground_state": {"method": "r²SCAN+rVV10", "program": "our DFT code", "energy_above_hull_meV_per_atom": 0, "magnetic_order": "none"}, "notes_on_the_results": {"notes": ["Aligned by the mean electrostatic potential, HSE06's valence-band top lies 0.23 eV below r²SCAN+rVV10's, and its conduction-band bottom 0.15 eV above r²SCAN+rVV10's, whose gap is 0.82 eV with the supercell's settings. Unless it is said below, a deep level stays put while those edges move, so its depth changes by that edge's shift.", "The level (0/−1) is shallow: no deeper state of its hole was found by a search that began in PBEsol, and a hydrogen-like model with a calculated band mass of 0.6 free-electron masses binds it by roughly 0.028 eV.", "At a charge of −1, it has 5 P at 3.22 to 3.31 Å, 1 Ca at 3.54 Å and 3 Zn at 3.63 to 3.81 Å, where Ba had 5 P at 3.18 to 3.26 Å, 1 Ca at 3.63 Å and 3 Zn at 3.65 to 3.78 Å.", "With the Fermi level at the valence-band top, the formation energy is 1.46 eV at a charge of +1. By these runs that charge is never stable, and in a larger cell the defect may not keep it.", "With the Fermi level less than 0.52 eV below the conduction-band bottom its energy is below zero, so it would form until it had pushed the Fermi level back.", "The remaining notes are on the crystal's structure and ground state.", "At its size, the gap in r²SCAN+rVV10 is typically 20 to 40% too narrow, by our tests, and can be under half the real one."]}, "run_times": {"this_property": ["Our DFT code, r²SCAN single point, 2 runs (10 atoms): 11 s (48 k-points) and 21 s (162 k-points) on 4 vCPUs (AMD EPYC).", "Our DFT code, r²SCAN single point with band energies (10 atoms, 135 k-points, bands at 99 k-points): 15 s on 16 vCPUs (AMD EPYC).", "Our DFT code, r²SCAN single point with band energies (10 atoms, 135 k-points, bands at 8 k-points): 18 s on 4 vCPUs (AMD EPYC).", "Our DFT code, HSE06 single point (10 atoms, 80 k-points): 99 s on 16 vCPUs (AMD EPYC).", "Our DFT code, r²SCAN single point with band energies (10 atoms, 135 k-points, bands at 4 k-points): 17 s on 4 vCPUs (AMD EPYC).", "Our DFT code, r²SCAN DFPT Γ-point phonons, permittivity and Born charges with their ground state (10 atoms, 135 k-points, further k-points of its own for the field's response): 72 s on 16 vCPUs (AMD EPYC).", "pydefect, finite-size charge corrections, 9 runs: 1 to 3 s each on 4 vCPUs, summing to 15 s.", "Its runs, timed or not, include those on the perfect crystal, and any on an element, but not those behind its hull of competing phases."]}}